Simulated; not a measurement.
{"formula": "Sr2EuV2O8", "space_group": "R-3m", "property": "relaxed structure and formation energy", "method": {"name": "r²SCAN", "program": "dft", "known_error": "On oxides and halides in our tests, it missed measured formation enthalpies by 0.07 eV per atom and volumes by 1% on average. Its competing phases and elements may have used any of our builds. Put on one zero, their energies agreed within 0.13 meV per atom in nine of ten, but about one magnetic run in fifty ended in another state."}, "notes": ["A learned potential took the relaxation's first steps, and DFT finished it. No distortion of lower symmetry was looked for, except any that an order of spins or orbitals brings, so the crystal may be unstable against one.", "The hull is built from a list of measured and predicted phases of these elements, in the same method. Most of those were relaxed by a learned potential and then loosely by DFT, which in a few left the potential's cell as it was.", "In our tests the cohesive energies of 22 transition metals missed by 0.4 eV per atom on average, and a compound carries its elements' errors in proportion.", "A label such as O1 counts that element's sites, in the structure's order.", "Our list of phases has no other structure of this formula, so none was compared.", "r²SCAN can make the volume of a compound of divalent Eu 5% too small.", "r²SCAN can choose the wrong magnetic order, or give one to a crystal that really has none."], "caution": "Some of these results are doubtful; see the notes after them.", "structure": {"cell": {"a": 5.6, "c": 20.042}, "sites": [["Sr", "6c", 0, 0, 0.2013], ["Eu", "3a", 0, 0, 0], ["V", "6c", 0, 0, 0.4052], ["O", "6c", 0, 0, 0.3206], ["O", "18h", 0.1665, 0.8335, 0.1005]], "relaxed_in": "r²SCAN", "before_relaxation": {"source": "a calculated one from the Open Quantum Materials Database", "space_group": "R-3m", "cell": {"a": 5.552, "c": 20.012}, "sites": [["Sr", "6c", 0, 0, 0.2018], ["Eu", "3a", 0, 0, 0], ["V", "6c", 0, 0, 0.4054], ["O", "6c", 0, 0, 0.32], ["O", "18h", 0.1632, 0.8368, 0.1003]]}}, "values": {"formation_energy_eV_per_atom": -3.11, "energy_above_hull_meV_per_atom": 16, "cohesive_energy_eV_per_atom": 6.02, "band_gap_eV": 0.21, "gap_is_direct": true, "least_direct_gap_eV": 0.21, "density_g_per_cm3": 5.1, "volume_Å3_per_atom": 13.95, "magnetic_order": "ferromagnetic", "kind_of_order_is_decided_in_this_method": false, "net_moment_μB_per_formula_unit": 7.0, "dimensions_of_bonding": 3, "is_polar": false, "nearest_neighbours_Å": {"V–O": 1.69, "Sr–O": 2.39, "Eu–O": 2.58}, "neighbours": {"Sr": "10 O (1 at 2.39, 3 at 2.59 and 6 at 2.87 Å)", "Eu": "12 O (6 at 2.58 and 6 at 3.24 Å) [distorted EuO₁₂ icosahedron]", "V": "4 O (1 at 1.69 and 3 at 1.72 Å) [VO₄ tetrahedron]", "O1": "1 V at 1.69 Å, 1 Sr at 2.39 Å and 3 Eu at 3.24 Å", "O2": "1 V at 1.72 Å, 1 Eu at 2.58 Å and 3 Sr (1 at 2.59 and 2 at 2.87 Å)"}, "shortest_distances_of_other_pairs_Å": {"Sr–V": 3.45, "Sr–Sr": 3.52, "Eu–V": 3.54, "V–V": 3.8}, "lowest_mixture_of_other_formulas": [{"formula": "Sr3V2O8", "space_group": "R-3m", "share_of_atoms": 0.667, "formation_energy_eV_per_atom": -3.125, "structure_is_from": "the Materials Project"}, {"formula": "Eu2VO5", "space_group": "C2/c", "share_of_atoms": 0.205, "formation_energy_eV_per_atom": -3.15, "structure_is_by_analogy": true}, {"formula": "EuVO3", "space_group": "Pnma", "share_of_atoms": 0.128, "formation_energy_eV_per_atom": -3.09, "structure_is_from": "the Materials Project"}], "energy_above_that_mixture_meV_per_atom": 16}, "notes_on_the_results": {"notes": ["Through its 10 O, Sr shares faces with 3 Sr and 4 Eu, edges with 3 V, and corners with 6 Sr and 4 V. Through its 12 O, Eu shares faces with 8 Sr, and edges with 6 Eu and 6 V. Through its 4 O, V shares edges with 3 Sr and 3 Eu, and corners with 4 Sr.", "The formation energy is relative to fcc Sr (ferromagnetic in r²SCAN, unlike the real metal; the moments lower that metal by about 8 meV per Sr atom), distorted bcc Eu (antiferromagnetic in r²SCAN), bcc V and O₂ molecules.", "The magnetic order is undecided, since the lowest states are too close to rank with confidence.", "The gap depends on the order: in r²SCAN and on the same k-points, another state, with opposed spins and no net moment, has a gap that is 0.05 eV wider.", "The band gap is direct, at the zone-boundary point k = (0.5, 0, 0.5). Both edges of the gap belong to the majority spin. r²SCAN puts europium's filled 4f states too high, so the real gap may be much wider than r²SCAN's. Here k is in the reciprocal axes of the conventional cell."]}, "run_times": {"relaxation_and_ground_state": ["The learned potential PET-OMat, first guess at the structure, which DFT may not use (13 atoms): 14 s on 4 vCPUs (AMD EPYC).", "r²SCAN single point, 6 runs (13 atoms, spin-polarised): from 17 s (256 k-points, light settings) to 33 s (256 k-points) on 4 vCPUs (Intel Xeon), summing to 2.2 min.", "r²SCAN single point, 5 runs (spin-polarised): from 12 s (26 atoms, 64 k-points, light settings) to 58 s (52 atoms, 64 k-points, light settings) on 16 vCPUs (Intel Xeon), summing to 2.3 min.", "r²SCAN relaxation (13 atoms, 100 k-points, spin-polarised, 6 steps): 13 s on 16 vCPUs (Intel Xeon).", "r²SCAN single point with band energies, 3 runs (13 atoms, 242 k-points, spin-polarised): from 8 s (bands at 37 k-points) to 25 s (bands at 92 k-points) on 16 vCPUs, summing to 43 s.", "Together these used 61 vCPU-minutes."]}}